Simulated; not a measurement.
{"formula": "Rb2GeCl2F4", "space_group": "C2/m", "property": "Bader charges", "method": {"name": "r²SCAN, with Bader's analysis of the density", "program": "our DFT code", "known_error": "In our tests on over 100 crystals, our DFT code's and VASP's mean charges of an element differed by 0.01 e in the median, and by about 0.3 e at most, in perchlorates, where our DFT code's match a calculation with all the electrons."}, "notes": ["A Bader charge is not an oxidation state: in a salt it's usually smaller, and in an alloy it also counts how the atoms share the space.", "Our own script averages the atoms' charges, and gives any maximum of the density on a bond between two like atoms of a non-metal or metalloid to those atoms.", "The remaining notes are on the crystal's structure and ground state.", "The gap of a halide in r²SCAN is typically 25 to 35% too narrow, by our tests."], "values": {"mean_charges_e": {"Rb": 0.9, "Ge": 2.58, "Cl": -0.67, "F": -0.76}, "mean_basin_volumes_Å3": {"Rb": 26.6, "Ge": 6.4, "Cl": 30.4, "F": 16.3}}, "structure": {"cell": {"a": 11.847, "b": 6.133, "c": 5.125, "beta": 93}, "sites": [["Rb", "4i", 0.3603, 0, 0.3488], ["Ge", "2a", 0, 0, 0], ["Cl", "4i", 0.1783, 0, 0.8326], ["F", "8j", 0.0461, 0.2106, 0.2262]], "relaxed_in": "r²SCAN", "starting_structure": "a calculated one from the Alexandria database"}, "ground_state": {"method": "r²SCAN", "program": "our DFT code", "energy_above_hull_meV_per_atom": 54, "magnetic_order": "none"}, "run_times": {"this_property": ["Our DFT code, r²SCAN single point with Bader charges (9 atoms, 243 k-points): 21 s on 4 vCPUs (Intel Xeon)."]}}